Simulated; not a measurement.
{"formula": "BaZnF4", "space_group": "I4_1/a", "property": "effective masses", "method": {"name": "r²SCAN without spin–orbit coupling or phonons, as the bare bands' conductivity masses, averaged over each edge's carriers at 300 K", "program": "The DFT code and BoltzTraP2 26.3.1", "known_error": "We have no test on bands as narrow as its holes', whose masses depend strongly on the functional, and whose real carriers often hop as small polarons, while in our tests the electrons' masses of 12 semiconductors were 8% off HSE06's."}, "notes": ["A carrier's mass is the harmonic mean over directions.", "The distance to the next band is the least at one k-point, among the states within 0.1 eV of the edge.", "The remaining notes are on the crystal's structure and ground state.", "The gap of a halide in r²SCAN is typically 25 to 35% too narrow, by our tests."], "caution": "The crystal's structure or ground state is in some doubt; see the notes after the results.", "structure": {"origin_choice": 2, "cell": {"a": 5.644, "c": 12.528}, "sites": [["Ba", "4a", 0, 0.25, 0.125], ["Zn", "4b", 0, 0.25, 0.625], ["F", "16f", 0.1439, -0.0006, 0.2945]], "relaxed_in": "r²SCAN", "starting_structure": "a calculated one from the Alexandria database"}, "values": {"electron_mass_mₑ": 0.57, "electron_density_of_states_mass_mₑ": 0.56, "effective_density_of_conduction_states_at_300_K_per_cm3": 1.1e+19, "conduction_bottom_at": "Γ", "distance_to_the_next_conduction_band_eV": 2.31, "hole_mass_mₑ": 6.4, "hole_masses_by_direction_mₑ": {"in the ab plane": 9.8, "along c": 3.7}, "hole_density_of_states_mass_mₑ": 6.8, "effective_density_of_valence_states_at_300_K_per_cm3": 4.4e+20, "valence_top_at": "Γ", "distance_to_the_next_valence_band_eV": 0.0}, "ground_state": {"method": "r²SCAN", "program": "dft", "energy_above_hull_meV_per_atom": 47, "magnetic_order": "none"}, "notes_on_the_results": {"notes": ["The remaining notes are on the crystal's structure and ground state.", "Another structure of this formula, a measured one (COD 2104455) in space group Cmc2_1, lies 45 meV per atom below the crystal."]}, "run_times": {"this_property": ["r²SCAN single point with band energies, 2 runs (12 atoms, 4×4×4 k-mesh): 13 s (bands at 44 k-points) and 14 s (bands at 73 k-points) on 4 vCPUs (AMD EPYC).", "r²SCAN single point with band energies, 3 runs (12 atoms, 4×4×4 k-mesh): from 9 s (bands at 141 k-points) to 12 s (bands at 320 k-points) on 16 vCPUs (AMD EPYC), summing to 31 s.", "BoltzTraP2, band interpolation and Boltzmann transport (12 atoms, 7 bands, 234 irreducible k-points): 5 s on 4 vCPUs (AMD EPYC).", "Together these used 10 vCPU-minutes."]}}